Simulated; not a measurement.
{"formula": "Ag4CuF6", "space_group": "P4/mnc", "property": "Bader charges", "method": {"name": "r²SCAN+U (U = 3 eV on Cu), with Bader's analysis of the density", "program": "our DFT code", "known_error": "In our tests on over 100 crystals, our DFT code's and VASP's mean charges of an element differed by 0.01 e in the median, and by about 0.3 e at most, in perchlorates, where our DFT code's match a calculation with all the electrons."}, "notes": ["A Bader charge is not an oxidation state: in a salt it's usually smaller, and in an alloy it also counts how the atoms share the space.", "Our own script averages the atoms' charges, and gives any maximum of the density on a bond between two like atoms of a non-metal or metalloid to those atoms.", "The remaining notes are on the crystal's structure and ground state.", "In our tests on five chlorides and bromides, the gap in r²SCAN with a U was up to 1.5 eV too narrow. We have tested no fluoride, whose gap may be several eV too narrow.", "r²SCAN+U can choose the wrong magnetic order, or give one to a crystal that really has none.", "Where Cu is beyond divalent, the gap and the moments can be false: r²SCAN with a U gave both to LaCuO₃, whose films are paramagnetic metals (Wang et al., arXiv:2504.07369, 2025)."], "caution": "The crystal's structure or ground state is in some doubt; see the notes after the results.", "values": {"mean_charges_e": {"Ag": 0.77, "Cu": 1.37, "F": -0.74}, "mean_basin_volumes_Å3": {"Ag": 17.4, "Cu": 8.1, "F": 12.2}}, "structure": {"cell": {"a": 6.659, "c": 6.789}, "sites": [["Ag", "8g", 0.1484, 0.6484, 0.25], ["Cu", "2a", 0, 0, 0], ["F", "4e", 0, 0, 0.2749], ["F", "8h", 0.1113, 0.2986, 0]], "relaxed_in": "r²SCAN+U (U = 3 eV on Cu)", "starting_structure": "a calculated one from the Alexandria database"}, "ground_state": {"method": "r²SCAN+U", "program": "our DFT code", "energy_above_hull_meV_per_atom": 50, "magnetic_order": "ferromagnetic", "kind_of_order_is_decided_in_this_method": false}, "notes_on_the_results": {"notes": ["The remaining notes are on the crystal's structure and ground state.", "The magnetic order is undecided, since the lowest states are too close to rank with confidence.", "The gap depends on the order: in r²SCAN+U and on the same k-points, another state, with opposed spins and no net moment, has a gap that is 0.06 eV wider."]}, "run_times": {"this_property": ["Our DFT code, r²SCAN+U single point with Bader charges (22 atoms, 128 k-points, spin-polarised): 34 s on 16 vCPUs (AMD EPYC)."]}}